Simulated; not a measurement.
{"material": "amorphous SiO₂/largely crystalline HfO₂ with an oxide layer of 75% Ba and 25% V", "family": "dipole layers between amorphous silica and largely crystalline hafnia", "design": {"dopant": "V", "codopant": "Ba", "share": 75}, "added_cations_1e14_per_cm2": {"Ba": 5.44, "V": 1.81}, "method": "Learned potentials made this structure. NEP89 quenched the two films, and PET-MAD relaxed them, and then, with every mass set to 25 u, melted the middle of the stack at 5000 K, held it at 3200 K for 4.5 ps, cooled it to 1400 K in 9 ps and then to 100 K, and relaxed it. r²SCAN at 500 eV (PAW, Γ point, dipole correction) then relaxed it for up to 12 steps, towards 0.12 eV/Å. Atoms tagged 0 stayed where the potentials put them, and those tagged 2 moved as one body. The undoped stacks' and crystalline oxides' values were calculated beforehand in the DFT code, with the same PAW files. A threshold shift is the vacuum step of a blank, which is the same stack with a layer of HfO₂, less this stack's.", "check_against_measurements": "This method missed its check: for six elements, differences between mean shifts were 0.32 V off, where 0.25 was allowed and predicting no change gives 0.44. That supports a large change's direction, and not its size. The other quantities are unchecked. No measured shift was compared for Ba. No measured shift was compared for V.", "limits": "There is no silicon channel, gate metal or fixed charge, and the layer was put at the interface by hand. The potentials have no explicit long-range electrostatics. PET-MAD's energies favour large dipoles more than r²SCAN's do, so it probably exaggerates differences between layers. The slab's free faces can set its gap. The melt's height is fixed by an assumed volume for each oxide, which the added thickness mostly repeats.", "note": "This is one small glass. Its step scatters from glass to glass by 0.6 to 1.2 V, depending on the layer, so only the mean of many is a prediction. A state's shares are as the DFT code divides it among the atoms, and another division would give other shares.", "zero_of_the_shifts": "The blank only adds HfO₂ to HfO₂, which should shift nothing, yet its vacuum step lies 0.26 ± 0.05 V from that of the stack with no layer, for an unknown cause. So the zero of these shifts is unsure by about that much, and those from the blank were mostly more negative than the measured ones.", "threshold_shift_of_all_cells_V": {"mean": -1.229, "standard_error": 0.091, "cells": 128, "mean_from_the_stack_with_no_layer": -0.965}, "r2SCAN": {"vacuum_step_hafnia_less_silica_eV": 2.117, "slab_gap_eV": 0.498, "highest_filled_state_shares": {"O": 0.95, "Si": 0.0, "Hf": 0.04, "Ba": 0.0, "V": 0.0}, "lowest_empty_state_shares": {"O": 0.47, "Si": 0.53, "Hf": 0.0, "Ba": 0.0, "V": 0.0}, "threshold_shift_V": -3.288, "largest_force_left_eV_per_angstrom": 0.19, "dopants": {"Ba": {"effective_coordination_number": 4.77, "oxygen_bond_angstrom": 2.645, "share_of_its_oxygens_on_Si": 0.38, "share_of_its_oxygens_on_Hf": 0.65}, "V": {"effective_coordination_number": 3.78, "oxygen_bond_angstrom": 1.703, "share_of_its_oxygens_on_Si": 0.0, "share_of_its_oxygens_on_Hf": 0.43}}, "Si_O_Si_bridges": 43, "oxygens_on_one_Si": 9, "O_O_bonds": 0}, "structure_from_the_learned_potentials": {"cell_angstrom": [10.5, 10.5, 30.0], "elements": "O O O O O Si Si O O O O O O O Si O O Si O O O Si Si Si Si O O Si O O O Si O Si O O O O O O O Si O O O Si O Si O O Si Si O O Si O Si O O Si Si O O O Si O Si O O Si O Si Hf Hf Hf Hf Hf O O O O Hf O O Hf O Hf Hf Hf O O O O Hf O Hf O O O O O O O O O O O O O O O Hf Hf O Hf O Hf O O O Hf O Hf O O O O Hf O Hf O Hf Hf Hf O O O O O O O O O Hf Ba O O Ba O O V O Ba Ba O O Ba O Ba O V O O", "tags": "1110111100111110000111101000101100000110110110000100000100101100011000012121212121222121221112221112222122112112122122121111221111112122122122111111111111111111111", "positions_angstrom": [[1.682, 1.375, 14.726], [2.638, 7.58, 10.614], [2.072, 4.424, 10.186], [6.349, 4.383, 5.899], [6.752, 9.086, 9.264], [3.468, 6.857, 11.897], [1.474, 4.507, 11.722], [4.867, 6.024, 11.488], [3.03, 7.819, 6.252], [0.044, 4.913, 8.63], [10.224, 0.33, 10.123], [7.68, 5.464, 11.414], [5.103, 0.982, 16.092], [8.46, 3.239, 12.598], [2.571, 2.147, 13.599], [4.617, 9.996, 6.42], [5.6, 1.878, 5.906], [1.66, 4.864, 8.686], [2.139, 3.711, 7.654], [2.341, 5.721, 12.391], [6.596, 7.964, 11.623], [6.474, 0.66, 16.91], [2.492, 8.834, 9.589], [7.954, 4.515, 6.164], [6.41, 6.411, 11.06], [3.749, 8.804, 8.6], [10.024, 2.492, 7.585], [2.183, 3.877, 6.033], [6.638, 9.522, 17.207], [4.959, 3.397, 7.979], [10.003, 9.86, 12.741], [8.825, 4.241, 11.471], [3.728, 3.622, 5.603], [8.817, 10.15, 6.3], [9.662, 0.844, 5.568], [1.021, 2.878, 5.438], [1.15, 9.013, 8.598], [7.783, 1.088, 16.072], [6.397, 6.481, 9.436], [2.187, 6.271, 8.091], [10.381, 4.911, 11.728], [3.825, 0.528, 11.202], [5.723, 0.973, 8.378], [9.512, 8.59, 10.266], [2.679, 10.23, 10.422], [6.803, 7.678, 8.45], [1.872, 5.429, 5.624], [10.202, 9.527, 9.082], [5.679, 7.827, 7.281], [5.222, 10.208, 11.237], [5.149, 3.364, 6.351], [10.038, 2.383, 5.957], [9.385, 9.998, 7.801], [8.171, 4.303, 7.779], [5.798, 0.552, 6.796], [4.135, 1.965, 10.3], [9.48, 3.697, 8.527], [8.848, 3.365, 5.417], [1.715, 3.139, 12.573], [4.233, 8.568, 7.086], [6.602, 9.402, 10.843], [8.975, 3.43, 10.031], [7.244, 10.468, 6.416], [8.555, 5.945, 5.647], [9.135, 7.288, 6.366], [3.353, 1.044, 12.619], [4.934, 2.187, 8.982], [8.223, 7.359, 7.725], [0.26, 7.228, 6.544], [1.817, 6.752, 6.579], [8.934, 8.699, 5.565], [9.412, 9.98, 11.3], [0.965, 1.437, 24.146], [4.556, 4.991, 20.231], [3.56, 3.187, 23.062], [10.467, 8.457, 20.313], [8.808, 6.687, 23.038], [7.471, 4.532, 15.417], [2.443, 4.936, 22.766], [4.197, 6.797, 20.992], [7.688, 4.938, 22.754], [2.526, 2.921, 19.096], [4.93, 3.191, 24.535], [7.372, 10.182, 24.572], [6.224, 1.436, 24.158], [8.994, 10.132, 20.963], [3.56, 6.689, 23.059], [7.763, 10.037, 19.309], [8.806, 10.187, 23.037], [2.117, 3.185, 24.583], [8.89, 3.031, 20.95], [1.33, 6.975, 20.646], [6.511, 1.227, 18.468], [6.225, 4.937, 24.155], [10.175, 3.187, 24.513], [0.969, 4.935, 24.148], [3.665, 2.836, 14.526], [9.104, 1.104, 18.806], [2.007, 5.921, 16.683], [4.97, 1.443, 22.576], [4.97, 8.437, 22.575], [7.374, 6.687, 24.569], [2.115, 6.688, 24.575], [6.693, 8.149, 19.552], [7.689, 8.436, 22.751], [10.217, 1.44, 22.557], [5.998, 3.459, 20.114], [0.813, 3.153, 20.114], [10.218, 8.441, 22.558], [4.119, 8.572, 18.746], [3.66, 3.034, 20.907], [6.226, 8.435, 24.153], [5.803, 7.594, 17.815], [7.373, 3.188, 24.571], [0.969, 8.438, 24.146], [1.234, 8.386, 15.515], [3.558, 10.19, 23.058], [4.929, 10.19, 24.53], [1.609, 1.287, 18.021], [2.114, 10.188, 24.579], [2.538, 8.019, 16.857], [9.311, 6.627, 20.862], [5.266, 1.636, 20.395], [3.293, 3.23, 17.241], [10.176, 6.688, 24.513], [4.929, 6.689, 24.535], [2.735, 4.892, 19.426], [5.043, 8.636, 20.578], [3.894, 1.322, 18.983], [2.596, 10.16, 19.061], [0.38, 3.671, 16.481], [0.369, 5.343, 20.542], [8.806, 3.188, 23.038], [10.143, 1.508, 20.441], [2.442, 1.44, 22.763], [10.217, 4.936, 22.56], [9.238, 8.772, 18.759], [2.444, 8.441, 22.765], [4.968, 4.942, 22.575], [3.674, 10.128, 20.906], [10.173, 10.193, 24.512], [7.688, 1.437, 22.76], [1.005, 10.336, 20.338], [3.121, 1.482, 16.334], [10.254, 10.147, 16.823], [1.393, 8.57, 18.456], [5.36, 5.744, 18.524], [5.536, 9.005, 14.377], [6.279, 10.381, 20.696], [3.71, 7.894, 13.046], [0.449, 5.253, 16.897], [10.319, 5.349, 18.502], [0.276, 7.56, 13.462], [4.55, 4.833, 15.84], [9.889, 6.042, 15.656], [7.69, 7.095, 14.254], [9.364, 2.406, 14.61], [7.433, 6.73, 16.948], [7.944, 3.656, 18.601], [2.978, 10.015, 16.872], [8.089, 6.089, 15.524], [4.485, 7.503, 16.216], [7.794, 10.342, 11.355]]}, "structure_after_r2SCAN": {"cell_angstrom": [10.5, 10.5, 30.0], "elements": "O O O O O Si Si O O O O O O O Si O O Si O O O Si Si Si Si O O Si O O O Si O Si O O O O O O O Si O O O Si O Si O O Si Si O O Si O Si O O Si Si O O O Si O Si O O Si O Si Hf Hf Hf Hf Hf O O O O Hf O O Hf O Hf Hf Hf O O O O Hf O Hf O O O O O O O O O O O O O O O Hf Hf O Hf O Hf O O O Hf O Hf O O O O Hf O Hf O Hf Hf Hf O O O O O O O O O Hf Ba O O Ba O O V O Ba Ba O O Ba O Ba O V O O", "tags": "1110111100111110000111101000101100000110110110000100000100101100011000012121212121222121221112221112222122112112122122121111221111112122122122111111111111111111111", "positions_angstrom": [[1.835, 1.467, 14.759], [2.64, 7.562, 10.575], [2.077, 4.405, 10.166], [6.349, 4.383, 5.899], [6.758, 9.088, 9.253], [3.459, 6.838, 11.868], [1.462, 4.487, 11.706], [4.861, 6.037, 11.454], [3.03, 7.819, 6.252], [0.044, 4.913, 8.63], [10.225, 0.313, 10.122], [7.666, 5.419, 11.354], [5.384, 1.278, 16.048], [8.411, 3.2, 12.568], [2.665, 2.222, 13.59], [4.617, 9.996, 6.42], [5.6, 1.878, 5.906], [1.66, 4.864, 8.686], [2.139, 3.711, 7.654], [2.336, 5.706, 12.343], [6.612, 7.946, 11.592], [6.724, 0.745, 16.834], [2.49, 8.837, 9.594], [7.954, 4.515, 6.164], [6.418, 6.399, 11.057], [3.749, 8.804, 8.6], [10.024, 2.492, 7.585], [2.183, 3.877, 6.033], [6.678, 9.598, 16.801], [4.959, 3.397, 7.979], [10.08, 9.793, 12.712], [8.818, 4.204, 11.462], [3.728, 3.622, 5.603], [8.817, 10.15, 6.3], [9.662, 0.844, 5.568], [1.021, 2.878, 5.438], [1.15, 9.013, 8.598], [8.099, 1.215, 16.115], [6.39, 6.478, 9.419], [2.187, 6.271, 8.091], [10.371, 4.855, 11.685], [3.844, 0.515, 11.219], [5.723, 0.973, 8.378], [9.507, 8.57, 10.222], [2.694, 10.228, 10.422], [6.803, 7.678, 8.45], [1.872, 5.429, 5.624], [10.202, 9.527, 9.082], [5.679, 7.827, 7.281], [5.242, 10.202, 11.21], [5.149, 3.364, 6.351], [10.038, 2.383, 5.957], [9.385, 9.998, 7.801], [8.171, 4.303, 7.779], [5.798, 0.552, 6.796], [4.159, 1.956, 10.302], [9.48, 3.697, 8.527], [8.848, 3.365, 5.417], [1.726, 3.124, 12.539], [4.233, 8.568, 7.086], [6.622, 9.388, 10.849], [8.966, 3.394, 10.007], [7.244, 10.468, 6.416], [8.555, 5.945, 5.647], [9.135, 7.288, 6.366], [3.366, 1.038, 12.619], [4.929, 2.183, 8.985], [8.223, 7.359, 7.725], [0.26, 7.228, 6.544], [1.817, 6.752, 6.579], [8.934, 8.699, 5.565], [9.439, 9.927, 11.306], [1.315, 1.828, 24.231], [5.115, 5.291, 20.329], [3.909, 3.578, 23.146], [10.836, 8.714, 20.405], [9.158, 7.078, 23.123], [7.618, 4.617, 15.674], [2.793, 5.327, 22.851], [4.582, 7.124, 21.038], [8.038, 5.329, 22.838], [2.973, 3.338, 19.054], [5.28, 3.582, 24.62], [7.722, 10.572, 24.656], [6.574, 1.826, 24.242], [9.386, 10.574, 21.074], [3.91, 7.08, 23.143], [8.147, 10.421, 19.519], [9.156, 10.578, 23.122], [2.467, 3.576, 24.667], [9.414, 3.615, 20.979], [1.407, 6.996, 20.519], [6.81, 1.2, 18.419], [6.575, 5.328, 24.24], [10.524, 3.578, 24.598], [1.319, 5.326, 24.233], [3.81, 2.99, 14.354], [9.437, 1.513, 18.941], [2.052, 6.108, 16.777], [5.32, 1.834, 22.661], [5.32, 8.828, 22.659], [7.723, 7.078, 24.654], [2.465, 7.078, 24.66], [7.005, 8.627, 19.492], [8.039, 8.827, 22.835], [10.567, 1.831, 22.641], [6.436, 3.611, 20.219], [1.22, 3.551, 19.971], [10.567, 8.832, 22.643], [4.428, 8.807, 18.818], [4.013, 3.448, 20.963], [6.576, 8.826, 24.238], [6.143, 7.823, 17.865], [7.723, 3.579, 24.656], [1.319, 8.829, 24.231], [1.518, 8.576, 15.778], [3.908, 10.581, 23.142], [5.279, 10.581, 24.614], [1.995, 1.513, 17.991], [2.464, 10.579, 24.664], [2.812, 8.143, 17.144], [9.415, 7.058, 20.964], [5.54, 1.899, 20.551], [3.51, 3.4, 17.084], [10.526, 7.079, 24.597], [5.279, 7.08, 24.619], [3.618, 5.181, 19.079], [5.389, 8.959, 20.64], [4.237, 1.681, 19.037], [2.95, 10.506, 19.128], [0.468, 3.852, 16.505], [0.164, 5.521, 20.559], [9.156, 3.579, 23.123], [10.566, 1.917, 20.516], [2.791, 1.83, 22.848], [10.567, 5.326, 22.645], [9.577, 9.13, 18.898], [2.794, 8.832, 22.85], [5.317, 5.333, 22.66], [4.052, 10.494, 20.952], [10.523, 10.584, 24.596], [8.038, 1.828, 22.845], [1.36, 10.732, 20.381], [3.362, 1.612, 16.321], [10.579, 10.442, 16.953], [1.724, 8.864, 18.68], [6.131, 6.009, 18.723], [5.492, 9.078, 14.525], [6.648, 10.722, 20.882], [3.628, 7.89, 13.017], [0.483, 5.457, 16.851], [10.265, 5.602, 18.405], [0.809, 7.797, 13.688], [4.808, 4.946, 15.809], [10.001, 6.153, 15.434], [7.443, 6.962, 14.184], [9.477, 2.624, 14.652], [7.775, 7.076, 16.834], [8.116, 3.769, 18.422], [3.328, 10.15, 16.91], [8.181, 6.203, 15.463], [4.667, 7.506, 16.394], [7.828, 10.309, 11.353]]}, "run_times": ["melt and quench of 2 cells with the learned potential PET-MAD, 64 runs (163 atoms): 2,195 to 5,053 s each on 4 vCPUs (AMD EPYC, Intel Xeon).", "r²SCAN relaxation, 128 runs (163 atoms): 127 to 901 s each on 16 vCPUs (AMD EPYC, Intel Xeon).", "HSE06 single point, 4 runs (163 atoms): 440 to 866 s each on 16 vCPUs (AMD EPYC, Intel Xeon)."]}